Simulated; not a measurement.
{"formula": "AuSbO3", "space_group": "C2/m", "property": "point defect", "of": {"defect": "O vacancy", "site": ["O", "4i", 0.4458, 0, 0.6832]}, "method": {"name": "r²SCAN supercell at one k-point, searched from several starting structures in PBEsol, corrected for its size, and set against HSE06's band edges", "program": "VASP 6.6.1, with our DFT code for the band edges and the permittivity, and pydefect 0.10.1 for the correction", "known_error": "Seven anion vacancies' levels were 0.6 eV from measured ones on average; formation energies were 0.5 eV off for Schottky and Frenkel pairs, nearly all in halides, and a like calculation of neutral oxygen vacancies was 0.8 eV off; those tests had no host whose gap r²SCAN closes."}, "caution": "Some of these results are doubtful; see the notes after them.", "values": {"host_band_gap_eV": 0.52, "stable_charges": [0], "transition_levels": [], "formation_energy_with_fermi_level_at_valence_band_top_eV": {"0": 2.82, "-1": 3.61}, "formation_energy_with_fermi_level_in_mid_gap_eV": 2.82, "growth_for_these_energies": {"chemical_potentials_from_elements_at_0_K_eV": {"O": -0.24}, "in_equilibrium_with": ["the phases into which the crystal would decompose, in its place", "elemental Au", "solid Au₂O₃ from the Materials Project"]}}, "structure": {"cell": {"a": 5.394, "b": 9.218, "c": 6.471, "beta": 105.76}, "sites": [["Au", "4g", 0, 0.1813, 0], ["Sb", "4h", 0, 0.34, 0.5], ["O", "4i", 0.4458, 0, 0.6832], ["O", "8j", 0.1294, 0.1893, 0.329]], "relaxed_in": "r²SCAN", "starting_structure": "a calculated one from the Open Quantum Materials Database"}, "ground_state": {"method": "r²SCAN", "program": "our DFT code", "energy_above_hull_meV_per_atom": 40, "magnetic_order": "none"}, "notes_on_the_results": {"notes": ["The perfect crystal gains by a distortion that a defect or a carrier set off in another calculation, so it is probably unstable at 0 K, and these numbers are for the undistorted form.", "Charges from +2 to −2 were calculated, in a supercell of 60 atoms whose images lie 9.5 Å apart. There, at one mean-value k-point, away from Γ, VASP relaxed eleven defect structures with PBEsol, and then, with r²SCAN, the best at each charge that the defect held. A relaxation stops, often at its first step in the second functional, once it is predicted to gain under 4 meV more in the first or 8 meV in the second, and that gain is counted. One that runs out of steps may have up to 50 meV left. The size correction (after Kumagai and Oba) uses a static permittivity of 5.7 to 7.8 by axis, from our DFT code's perturbation theory with r²SCAN. That functional gives this crystal next to no gap, so the permittivity is a rough one, from a coarse k-mesh that avoids the points of high symmetry, and with the response to a field in HSE06. Of two sites it is on the one that is lowest at a charge of +2, by 0.03 eV in PBEsol. Its other charges were started only there, and on another site its levels may differ.", "Aligned by the mean electrostatic potential, HSE06's valence-band top lies 0.40 eV below r²SCAN's, and its conduction-band bottom 0.11 eV above r²SCAN's, whose gap is 0.01 eV with the supercell's settings. Since its bands meet or nearly do, r²SCAN's edges needn't be the same states as HSE06's, so whatever rests on them is rough. Spin–orbit coupling is left out, and may narrow that gap by up to a few tenths of an eV. Unless it is said below, a deep level stays put while those edges move, so its depth changes by that edge's shift.", "The defect is neutral at every Fermi level, with no level in the gap. No negative state was found to be stable in the gap (though the crossing (0/−1) lies only 0.27 eV inside the conduction band).", "At a charge of 0, its 2 nearest Sb (at first 1.96 Å away) move by under 0.05 Å on average.", "By these energies the crystal can't form from O₂ at 1000 K and 1 bar (−1.10 eV for O), so, of the growths that its competing phases allow, the one that needs the least of that gas is taken, whether or not it is the best. These energies put the crystal 40 meV per atom above its competing phases of other formulas, so it is taken as level with them, which narrows the chemical potentials' range or fixes them.", "With the Fermi level at the valence-band top, the formation energy is 4.86 eV at a charge of −2. By these runs that charge is never stable, and in a larger cell the defect may not keep it.", "The remaining notes are on the crystal's structure and ground state.", "The ground state's bands, in r²SCAN, touch or overlap only slightly, and that functional can close a real gap."]}, "run_times": {"this_property": ["Our DFT code, r²SCAN single point, 2 runs (10 atoms): 5 s (63 k-points) and 9 s (245 k-points) on 4 vCPUs.", "Our DFT code, r²SCAN single point with band energies, 5 runs (10 atoms): from 8 s (180 k-points, bands at 27 k-points) to 2.7 min (180 k-points, bands at 1,373 k-points) on 4 vCPUs, summing to 3.4 min.", "Our DFT code, HSE06 single point with band energies, 2 runs (10 atoms, 100 k-points): 52 s (bands at 4 k-points) and 2.2 min (bands at 5 k-points) on 16 vCPUs.", "Our DFT code, r²SCAN DFPT permittivity and Born charges with their ground state (10 atoms, 48 k-points): 2.4 min on 4 vCPUs (AMD EPYC 9R45).", "Our DFT code, HSE06 DFPT permittivity and Born charges with their ground state (10 atoms, 48 k-points): 12 min on 16 vCPUs (AMD EPYC).", "Our DFT code, r²SCAN DFPT Γ-point phonons with their ground state (10 atoms, 48 k-points): 20 s on 16 vCPUs (AMD EPYC).", "pydefect, finite-size charge corrections, 11 runs: 2 to 3 s each on 4 vCPUs (AMD EPYC), summing to 29 s.", "Its runs, timed or not, include those on the perfect crystal, and any on an element, but not those behind its hull of competing phases."]}}